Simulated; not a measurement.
{"formula": "CaPd4ZnGa2", "space_group": "R-3m", "property": "relaxed structure and formation energy", "method": {"name": "r²SCAN", "program": "dft", "known_error": "On alloys and other crystals with few anions or none in our tests, it missed measured formation enthalpies by 0.05 eV per atom and volumes by 1.5% on average. Its competing phases and elements may have used any of our builds. Put on one zero, their energies agreed within 0.13 meV per atom in nine of ten, but about one magnetic run in fifty ended in another state."}, "notes": ["A learned potential took the relaxation's first steps, and DFT finished it. No distortion of lower symmetry was looked for, except any that an order of spins or orbitals brings, so the crystal may be unstable against one.", "The hull is built from a list of measured and predicted phases of these elements, in the same method. Most of those were relaxed by a learned potential and then loosely by DFT, which in a few left the potential's cell as it was.", "In our tests the cohesive energies of 22 transition metals missed by 0.4 eV per atom on average, and a compound carries its elements' errors in proportion.", "The states at the Fermi level are averaged over about 0.1 eV.", "A label such as Pd1 counts that element's sites, in the structure's order.", "Our list of phases has no other structure of this formula, so none was compared."], "values": {"formation_energy_eV_per_atom": -0.654, "energy_above_hull_meV_per_atom": 108, "cohesive_energy_eV_per_atom": 3.86, "band_gap_eV": 0.0, "states_at_fermi_level_per_eV_per_atom": 0.36, "unenhanced_sommerfeld_coefficient_mJ_per_K2_per_mol_of_atoms": 0.84, "density_g_per_cm3": 8.28, "volume_Å3_per_atom": 16.81, "magnetic_order": "none", "dimensions_of_bonding": 3, "is_polar": false, "nearest_neighbours_Å": {"Pd–Zn": 2.45, "Pd–Ga": 2.55, "Ca–Pd": 3.03}, "neighbours": {"Ca": "8 Pd (6 at 3.03 and 2 at 3.29 Å) and 6 Ga at 3.40 Å", "Pd1": "3 Zn at 2.64 Å, 4 Ga (3 at 2.67 and 1 at 2.77 Å), 6 Pd (3 at 2.93 and 3 at 3.06 Å) and 1 Ca at 3.29 Å", "Pd2": "1 Zn at 2.45 Å, 3 Ga at 2.55 Å, 3 Pd at 2.93 Å and 3 Ca at 3.03 Å", "Zn": "8 Pd (2 at 2.45 and 6 at 2.64 Å) [cube]", "Ga": "7 Pd (3 at 2.55, 3 at 2.67 and 1 at 2.77 Å), 3 Zn at 3.11 Å and 3 Ca at 3.40 Å"}, "lowest_mixture_of_other_formulas": [{"formula": "CaPd3Ga2", "space_group": "Imma", "share_of_atoms": 0.75, "formation_energy_eV_per_atom": -0.818, "structure_is_from": "our own calculations"}, {"formula": "PdZn", "space_group": "P4/mmm", "share_of_atoms": 0.25, "formation_energy_eV_per_atom": -0.596, "structure_is_from": "the Materials Project"}], "energy_above_that_mixture_meV_per_atom": 108}, "structure": {"cell": {"a": 4.305, "c": 25.128}, "sites": [["Ca", "3a", 0, 0, 0], ["Pd", "6c", 0, 0, 0.131], ["Pd", "6c", 0, 0, 0.4026], ["Zn", "3b", 0, 0, 0.5], ["Ga", "6c", 0, 0, 0.2411]], "relaxed_in": "r²SCAN", "before_relaxation": {"source": "a calculated one from the Alexandria database", "space_group": "R-3m", "cell": {"a": 4.346, "c": 25.298}, "sites": [["Ca", "3a", 0, 0, 0], ["Pd", "6c", 0, 0, 0.1303], ["Pd", "6c", 0, 0, 0.4016], ["Zn", "3b", 0, 0, 0.5], ["Ga", "6c", 0, 0, 0.2417]]}}, "notes_on_the_results": {"notes": ["The formation energy is relative to fcc Ca, fcc Pd (ferromagnetic in r²SCAN, unlike the real metal; the moments lower that metal by about 10 meV per Pd atom), hcp Zn and α-Ga.", "No lower state came from starting with parallel spins."]}, "run_times": {"relaxation_and_ground_state": ["The learned potential PET-MAD, first guess at the structure, which DFT may not use (8 atoms): 11 s on 4 vCPUs (AMD EPYC).", "r²SCAN single point, 5 runs (8 atoms): from 7 s (256 k-points, light settings) to 15 s (722 k-points) on 4 vCPUs (AMD EPYC), summing to 57 s.", "r²SCAN relaxation (8 atoms, 338 k-points, 5 steps): 6 s on 16 vCPUs (AMD EPYC).", "r²SCAN single point with band energies (8 atoms, 392 k-points, bands at 180 k-points): 10 s on 16 vCPUs (AMD EPYC).", "Together these used 8.8 vCPU-minutes."]}}